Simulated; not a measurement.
{"formula": "ScPdGe", "space_group": "P-62m", "property": "Raman spectrum", "method": {"name": "harmonic modes at Γ, from force constants by perturbation theory in r²SCAN", "program": "The DFT code, with our own scripts for the modes and their symmetries", "known_error": "In our tests on 8 metals, half of 23 measured Raman lines were met within 2.1%, but three were 13 to 15% off."}, "notes": ["Only a few kinds of bond are examined in naming a mode's motion, so it may also stretch others.", "The lines' areas aren't calculated.", "The k-points can move a metal's low modes far: in our tests a denser mesh raised one by half in one metal, and made a large imaginary one real in another."], "caution": "Some of these results are doubtful; see the notes after them.", "structure": {"cell": {"a": 6.71, "c": 3.945}, "sites": [["Sc", "3f", 0.4231, 0, 0], ["Pd", "3g", 0.7515, 0, 0.5], ["Ge", "1a", 0, 0, 0], ["Ge", "2d", "1/3", "2/3", 0.5]], "relaxed_in": "r²SCAN", "starting_structure": "a calculated one from the Materials Project"}, "values": {"lines_allowed_by_symmetry": 10, "strongest_line_cm-1": null, "strongest_line_percent_of_area": null, "strongest_line_efficiency_1e-9_per_cm_per_sr": null, "total_efficiency_1e-9_per_cm_per_sr": null, "lines": [{"frequency_cm-1": 80, "symmetry": "E″", "kinetic_energy_and_motion": "Pd 100%"}, {"frequency_cm-1": 108, "symmetry": "E′", "kinetic_energy_and_motion": "Pd 51%, Ge 38%"}, {"frequency_cm-1": 128, "symmetry": "E′", "kinetic_energy_and_motion": "Ge 50%, Pd 30%, Sc 20%"}, {"frequency_cm-1": 164, "symmetry": "E′", "kinetic_energy_and_motion": "Pd 45%, Sc 40%, Ge 15%; stretches Pd–Ge"}, {"frequency_cm-1": 171, "symmetry": "A1′", "kinetic_energy_and_motion": "Pd 50%, Sc 50%"}, {"frequency_cm-1": 191, "symmetry": "A1′", "kinetic_energy_and_motion": "Sc 50%, Pd 50%"}, {"frequency_cm-1": 193, "symmetry": "E″", "kinetic_energy_and_motion": "Sc 100%"}, {"frequency_cm-1": 216, "symmetry": "E′", "kinetic_energy_and_motion": "Ge 71%, Pd 19%; stretches Pd–Ge"}, {"frequency_cm-1": 224, "symmetry": "E′", "kinetic_energy_and_motion": "Ge 56%, Sc 38%; stretches Pd–Ge"}, {"frequency_cm-1": 262, "symmetry": "E′", "kinetic_energy_and_motion": "Sc 61%, Ge 37%"}], "optical_modes_by_where_symmetry_allows_them": {"Raman": "2A1′ + 2E″", "infrared": "3A2″", "Raman and infrared": "6E′", "neither Raman nor infrared": "A1″ + 2A2′"}}, "ground_state": {"method": "r²SCAN", "program": "dft", "energy_above_hull_meV_per_atom": 0, "magnetic_order": "none"}, "notes_on_the_results": {"notes": ["In r²SCAN the crystal has no gap, so any laser would be in resonance.", "A separate calculation of its harmonic spectrum, by frozen waves, found no imaginary mode at its own wavevectors.", "The remaining notes are on the crystal's structure and ground state.", "Learned potentials relaxed some other structures of this formula and put them higher, and DFT didn't calculate them, so one may still be lower."]}, "run_times": {"this_property": ["r²SCAN DFPT Γ-point phonons with their ground state (9 atoms, 832 k-points): 18 min on 16 vCPUs (AMD EPYC)."]}}